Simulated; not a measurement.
{"material": "amorphous Si₀.₈Sc₀.₂O₁.₉ on Si", "family": "amorphous insulators on silicon, germanium and other cubic channels", "design": {"channel": "Si", "host": "Si", "guest": "Sc", "share": 0.2, "nitrogen": 0}, "what": "one periodic stack of amorphous Si₀.₈Sc₀.₂O₁.₉ and Si(001), with two interfaces", "formula": "Sc8O92Si120", "method": "A stack is periodic, with two abrupt interfaces on Si(001), and has no native oxide, interlayer, hydrogen or fixed charge. The insulator has just enough extra anions to take the electrons of the faces' cut bonds. The insulator was melted and quenched between the faces by the learned potential PET-MAD, with every mass set to 25 u, under restraints that keep the channel whole, its back bonds free of anions, the anions apart and the film unpolarised. Then r²SCAN relaxed it for up to about eight steps at one k-point, with the channel's inner planes held, and lined up the two sides by the potentials at their atoms. The insulator's edges are medians over 6 cells of the glass alone, which PET-MAD quenched and r²SCAN relaxed. They are from PBE0 with 1/ε∞ of exact exchange, in one snapshot of PET-MAD's zero-point and 300 K vibrations. The channel's edges are HSE06's at r²SCAN's lattice, with the valence edge raised as spin–orbit coupling raises r²SCAN's. The code is our DFT code, but for the channel's lattice and spin–orbit shift and the glass's ε∞, which are VASP's.", "check_against_measurements": {"summary": "This method failed its check, against internal photoemission from one group on 12 channels and photoemission from seven groups on silicon. Between channels, a change in the insulator's conduction edge over the channel's valence edge was 0.68 eV off (root mean square), where 0.5 was allowed and predicting no change gives 0.70. A change of insulator was 0.69 eV off for electrons, against 0.64, and 0.87 for holes, against 0.92. Without silica, both were about twice as far off as predicting no change. Against internal photoemission, the conduction edges of insulators other than silica lay 0.5 eV too low on silicon, on average, and 0.5 eV too high on germanium. Barriers for holes were 0.7 eV too high on average, and Al₂O₃'s and HfO₂'s on silicon 0.9 to 2.3 eV too high. Nine of the alloy channels weren't compared, SiGe among them. The channel's gap, which the barrier for electrons subtracts, is unchecked, as are the density, the permittivity and the bonds.", "properties": {}}, "caveats": ["The potential feels no long-range field, and it sets where the ions near the interface end up, and so the interface's dipole. Melting eight pairs again in r²SCAN moved their mean barriers by up to 0.7 eV, and the standard errors leave that out.", "A stack has a gap if r²SCAN gives it over 0.3 eV at its one k-point. The others are averaged in, and the mean is unsound if they are the majority.", "By our own rule, a cell is partly crystallised if its cations' strongest Bragg peak is over half a perfect crystal's. Glassy ones have 0.15 to 0.4 of it, and some lie between.", "The hybrid's gaps of these glasses can miss those of real films by about 2 eV either way. Silica's is 9.9 eV against a measured 8.9 (Afanas'ev and Stesmans, 2000)."], "against_photoemission": "This very pair wasn't compared. In the check's SiO₂ on Si, the insulator's conduction edge over the channel's valence edge is 0.11 eV below the median of 3 series of measurements (whose values span 0.2 eV), and the barrier for holes is 1.13 eV above the median of 5 series of measurements (whose values span 0.5 eV). This design may miss by another amount.", "this_stack": {"electron_barrier_ev": 2.472, "hole_barrier_ev": 5.464, "r2scan_gap_at_one_k_point_ev": 1.278}, "mean_of_all_stacks": {"electron_barrier_ev": 2.913, "hole_barrier_ev": 5.023, "percent_with_a_gap": 100.0}, "partly_crystallised": false, "strongest_bragg_peak_of_the_cations": 0.348, "mean_atom_of_the_channel_faces": {"bonds_to_insulator_anions": 2.062, "bonds_to_insulator_cations": 0.0, "bonds_along_the_face": 0.0, "share_with_under_four_bonds": 0.0}, "largest_force_left_ev_angstrom": 0.07, "quench_ps": 13.8, "structure_from_learned_potential": {"lattice_angstrom": [[10.88, 0.0, 0.0], [0.0, 10.88, 0.0], [0.0, 0.0, 30.73]], "sites_fractional": [["Si", 0.0304, 0.015, 0.4367], ["Si", 0.2372, 0.2193, 0.4418], ["Si", 0.9731, 0.4887, 0.4418], ["Si", 0.2836, 0.7648, 0.442], ["Si", 0.4729, 0.9877, 0.4393], ["Si", 0.7814, 0.268, 0.443], ["Si", 0.53, 0.5233, 0.4423], ["Si", 0.7304, 0.7394, 0.4409], ["Si", 0.1306, 0.3797, 0.4039], ["Si", 0.3716, 0.1239, 0.3933], ["Si", 0.1344, 0.8666, 0.3973], ["Si", 0.3846, 0.6231, 0.3975], ["Si", 0.6303, 0.3717, 0.4004], ["Si", 0.8827, 0.1266, 0.3974], ["Si", 0.6257, 0.8837, 0.3988], ["Si", 0.8718, 0.6287, 0.3968], ["Si", 0.007, 0.2563, 0.355], ["Si", 0.2484, 0.9963, 0.3517], ["Si", 0.0013, 0.7498, 0.354], ["Si", 0.2514, 0.5004, 0.3559], ["Si", 0.5033, 0.2526, 0.3544], ["Si", 0.7526, 0.0041, 0.3545], ["Si", 0.5034, 0.7543, 0.3538], ["Si", 0.7487, 0.4989, 0.3538], ["Si", 0.125, 0.125, 0.3098], ["Si", 0.375, 0.375, 0.3098], ["Si", 0.125, 0.625, 0.3098], ["Si", 0.375, 0.875, 0.3098], ["Si", 0.625, 0.125, 0.3098], ["Si", 0.875, 0.375, 0.3098], ["Si", 0.625, 0.625, 0.3098], ["Si", 0.875, 0.875, 0.3098], ["Si", 0.0, 0.0, 0.2655], ["Si", 0.25, 0.25, 0.2655], ["Si", 0.0, 0.5, 0.2655], ["Si", 0.25, 0.75, 0.2655], ["Si", 0.5, 0.0, 0.2655], ["Si", 0.75, 0.25, 0.2655], ["Si", 0.5, 0.5, 0.2655], ["Si", 0.75, 0.75, 0.2655], ["Si", 0.125, 0.375, 0.2213], ["Si", 0.375, 0.125, 0.2213], ["Si", 0.125, 0.875, 0.2213], ["Si", 0.375, 0.625, 0.2213], ["Si", 0.625, 0.375, 0.2213], ["Si", 0.875, 0.125, 0.2213], ["Si", 0.625, 0.875, 0.2213], ["Si", 0.875, 0.625, 0.2213], ["Si", 0.0, 0.25, 0.177], ["Si", 0.25, 0.0, 0.177], ["Si", 0.0, 0.75, 0.177], ["Si", 0.25, 0.5, 0.177], ["Si", 0.5, 0.25, 0.177], ["Si", 0.75, 0.0, 0.177], ["Si", 0.5, 0.75, 0.177], ["Si", 0.75, 0.5, 0.177], ["Si", 0.125, 0.125, 0.1328], ["Si", 0.375, 0.375, 0.1328], ["Si", 0.125, 0.625, 0.1328], ["Si", 0.375, 0.875, 0.1328], ["Si", 0.625, 0.125, 0.1328], ["Si", 0.875, 0.375, 0.1328], ["Si", 0.625, 0.625, 0.1328], ["Si", 0.875, 0.875, 0.1328], ["Si", 0.0024, 0.9991, 0.087], ["Si", 0.2503, 0.2444, 0.087], ["Si", 0.9986, 0.5013, 0.0878], ["Si", 0.2421, 0.7545, 0.0882], ["Si", 0.4988, 0.0083, 0.0883], ["Si", 0.7405, 0.2528, 0.0864], ["Si", 0.4975, 0.5009, 0.0863], ["Si", 0.7538, 0.7443, 0.0887], ["Si", 0.1118, 0.3619, 0.0452], ["Si", 0.383, 0.1322, 0.0388], ["Si", 0.1345, 0.8851, 0.039], ["Si", 0.3516, 0.6175, 0.0448], ["Si", 0.6271, 0.3866, 0.0385], ["Si", 0.8578, 0.1093, 0.0455], ["Si", 0.6238, 0.8744, 0.0494], ["Si", 0.8742, 0.6202, 0.0405], ["Si", 0.9607, 0.2484, 0.0045], ["Si", 0.2963, 0.9795, 0.9917], ["Si", 0.9921, 0.7686, 0.9991], ["Si", 0.2454, 0.4673, 0.9988], ["Si", 0.4792, 0.2866, 0.9928], ["Si", 0.7666, 0.9564, 0.9988], ["Si", 0.4753, 0.7644, 0.0129], ["Si", 0.7889, 0.4764, 0.9847], ["O", 0.2424, 0.4748, 0.5229], ["O", 0.6586, 0.2707, 0.8504], ["O", 0.503, 0.2623, 0.5377], ["O", 0.3674, 0.3885, 0.9841], ["Si", 0.3226, 0.8272, 0.8232], ["O", 0.0246, 0.6775, 0.659], ["O", 0.6798, 0.0916, 0.563], ["O", 0.972, 0.4577, 0.5585], ["O", 0.8883, 0.888, 0.5552], ["O", 0.1213, 0.1074, 0.8866], ["O", 0.8892, 0.298, 0.706], ["Si", 0.7217, 0.8781, 0.6844], ["Si", 0.9322, 0.5526, 0.8387], ["O", 0.2835, 0.0279, 0.9406], ["Si", 0.3839, 0.7099, 0.6097], ["O", 0.2608, 0.0528, 0.6324], ["Sc", 0.5813, 0.9529, 0.5919], ["Si", 0.1578, 0.6091, 0.6586], ["O", 0.5257, 0.3077, 0.7211], ["Si", 0.2629, 0.0521, 0.8892], ["O", 0.4753, 0.6596, 0.6472], ["Si", 0.9364, 0.2421, 0.7515], ["O", 0.4045, 0.8536, 0.5985], ["O", 0.8325, 0.2639, 0.7885], ["Si", 0.3979, 0.9267, 0.7397], ["O", 0.5247, 0.2303, 0.9467], ["O", 0.5948, 0.9893, 0.8799], ["O", 0.215, 0.6074, 0.7055], ["O", 0.5296, 0.435, 0.5942], ["O", 0.8471, 0.3327, 0.9845], ["O", 0.155, 0.4718, 0.6374], ["O", 0.4798, 0.6009, 0.9116], ["O", 0.9825, 0.9445, 0.4799], ["O", 0.7751, 0.9476, 0.7285], ["O", 0.1059, 0.6626, 0.5534], ["O", 0.6452, 0.9693, 0.653], ["O", 0.0669, 0.3011, 0.764], ["Si", 0.14, 0.3967, 0.7951], ["Si", 0.5907, 0.434, 0.7344], ["O", 0.8229, 0.8958, 0.876], ["O", 0.0601, 0.7389, 0.9511], ["Si", 0.9146, 0.3638, 0.5922], ["O", 0.2597, 0.463, 0.7781], ["O", 0.3497, 0.4516, 0.8702], ["Sc", 0.6083, 0.285, 0.595], ["O", 0.5694, 0.687, 0.9829], ["O", 0.8217, 0.4563, 0.8424], ["O", 0.02, 0.5752, 0.8869], ["O", 0.4844, 0.4797, 0.4883], ["Si", 0.6948, 0.9041, 0.9038], ["Si", 0.9817, 0.5901, 0.5366], ["O", 0.3612, 0.6349, 0.564], ["O", 0.9682, 0.0934, 0.7417], ["O", 0.9232, 0.9152, 0.8001], ["O", 0.4118, 0.7786, 0.721], ["O", 0.0045, 0.3422, 0.9068], ["Si", 0.0241, 0.4743, 0.9307], ["Si", 0.7851, 0.3599, 0.6753], ["Sc", 0.5604, 0.1646, 0.8886], ["Si", 0.6057, 0.6404, 0.9356], ["Sc", 0.4165, 0.4329, 0.5441], ["Si", 0.9168, 0.8304, 0.8433], ["O", 0.3787, 0.8772, 0.4526], ["O", 0.8782, 0.3782, 0.4559], ["O", 0.6326, 0.6303, 0.4504], ["Sc", 0.2989, 0.6284, 0.7589], ["O", 0.2731, 0.2826, 0.6021], ["O", 0.645, 0.7562, 0.6989], ["O", 0.2411, 0.7099, 0.6291], ["O", 0.9246, 0.1141, 0.5359], ["O", 0.0276, 0.2792, 0.6082], ["Sc", 0.1493, 0.0605, 0.6883], ["O", 0.2254, 0.2917, 0.9209], ["O", 0.1804, 0.3137, 0.8372], ["O", 0.3636, 0.0839, 0.5573], ["O", 0.9133, 0.5294, 0.957], ["O", 0.6927, 0.522, 0.9446], ["Sc", 0.5586, 0.153, 0.6882], ["Si", 0.9848, 0.9776, 0.5314], ["Si", 0.7859, 0.1651, 0.5373], ["O", 0.5049, 0.0129, 0.7224], ["O", 0.4796, 0.1593, 0.6265], ["O", 0.2393, 0.6664, 0.897], ["Si", 0.1535, 0.3209, 0.6338], ["O", 0.2191, 0.7629, 0.7939], ["Si", 0.2865, 0.3164, 0.8736], ["O", 0.7673, 0.7995, 0.4873], ["O", 0.3915, 0.8637, 0.9851], ["O", 0.4985, 0.0608, 0.4854], ["O", 0.0037, 0.5708, 0.4848], ["Si", 0.9122, 0.9528, 0.7498], ["O", 0.9992, 0.8624, 0.7211], ["O", 0.6615, 0.8135, 0.5656], ["O", 0.0727, 0.9174, 0.6466], ["O", 0.6632, 0.7579, 0.91], ["O", 0.0376, 0.503, 0.8072], ["O", 0.8411, 0.8295, 0.6576], ["O", 0.1607, 0.2394, 0.6771], ["O", 0.8541, 0.6572, 0.5479], ["Si", 0.5141, 0.6889, 0.6974], ["O", 0.3576, 0.173, 0.8706], ["Si", 0.3665, 0.6017, 0.879], ["O", 0.7993, 0.2919, 0.5676], ["Si", 0.984, 0.8169, 0.6702], ["O", 0.3988, 0.6976, 0.8391], ["O", 0.4129, 0.9069, 0.7921], ["Si", 0.7364, 0.3515, 0.817], ["O", 0.2847, 0.928, 0.8615], ["O", 0.8804, 0.8633, 0.9872], ["O", 0.8502, 0.4267, 0.6342], ["O", 0.7407, 0.2033, 0.4888], ["O", 0.2503, 0.7095, 0.4896], ["Sc", 0.2063, 0.9018, 0.6001], ["Si", 0.3424, 0.15, 0.6052], ["O", 0.8815, 0.689, 0.8292], ["Si", 0.2366, 0.6173, 0.5307], ["O", 0.154, 0.4974, 0.9552], ["Si", 0.0917, 0.2231, 0.9195], ["O", 0.5042, 0.5635, 0.7284], ["O", 0.7071, 0.4614, 0.702], ["O", 0.1278, 0.1208, 0.4526], ["O", 0.2663, 0.9804, 0.725], ["O", 0.1194, 0.9641, 0.551], ["O", 0.0489, 0.8112, 0.8685], ["O", 0.0385, 0.1761, 0.9651], ["Si", 0.4219, 0.158, 0.5149], ["O", 0.3163, 0.2297, 0.4872], ["Si", 0.0988, 0.7099, 0.9022], ["O", 0.7139, 0.9802, 0.9497], ["Si", 0.7867, 0.7886, 0.5397], ["O", 0.6968, 0.2518, 0.6565], ["O", 0.6468, 0.4278, 0.7837]]}, "structure_after_r2scan": {"lattice_angstrom": [[10.88, 0.0, 0.0], [0.0, 10.88, 0.0], [0.0, 0.0, 30.73]], "sites_fractional": [["Si", 0.0314, 0.015, 0.4376], ["Si", 0.2356, 0.2188, 0.4423], ["Si", 0.9726, 0.4872, 0.4421], ["Si", 0.284, 0.7655, 0.4425], ["Si", 0.471, 0.9872, 0.4408], ["Si", 0.7824, 0.2685, 0.4437], ["Si", 0.5312, 0.5236, 0.4421], ["Si", 0.7288, 0.7383, 0.4418], ["Si", 0.1308, 0.3799, 0.4045], ["Si", 0.3716, 0.124, 0.3944], ["Si", 0.134, 0.8663, 0.3982], ["Si", 0.3848, 0.6236, 0.3982], ["Si", 0.6309, 0.3711, 0.4011], ["Si", 0.8825, 0.1255, 0.3986], ["Si", 0.6253, 0.8843, 0.4002], ["Si", 0.8716, 0.6289, 0.3978], ["Si", 0.0064, 0.2554, 0.3554], ["Si", 0.2486, 0.996, 0.3521], ["Si", 0.001, 0.7495, 0.3542], ["Si", 0.2517, 0.5008, 0.3559], ["Si", 0.5033, 0.2523, 0.3546], ["Si", 0.7522, 0.0036, 0.3548], ["Si", 0.5035, 0.7549, 0.3541], ["Si", 0.749, 0.4989, 0.354], ["Si", 0.125, 0.125, 0.3098], ["Si", 0.375, 0.375, 0.3098], ["Si", 0.125, 0.625, 0.3098], ["Si", 0.375, 0.875, 0.3098], ["Si", 0.625, 0.125, 0.3098], ["Si", 0.875, 0.375, 0.3098], ["Si", 0.625, 0.625, 0.3098], ["Si", 0.875, 0.875, 0.3098], ["Si", 0.0, 0.0, 0.2655], ["Si", 0.25, 0.25, 0.2655], ["Si", 0.0, 0.5, 0.2655], ["Si", 0.25, 0.75, 0.2655], ["Si", 0.5, 0.0, 0.2655], ["Si", 0.75, 0.25, 0.2655], ["Si", 0.5, 0.5, 0.2655], ["Si", 0.75, 0.75, 0.2655], ["Si", 0.125, 0.375, 0.2213], ["Si", 0.375, 0.125, 0.2213], ["Si", 0.125, 0.875, 0.2213], ["Si", 0.375, 0.625, 0.2213], ["Si", 0.625, 0.375, 0.2213], ["Si", 0.875, 0.125, 0.2213], ["Si", 0.625, 0.875, 0.2213], ["Si", 0.875, 0.625, 0.2213], ["Si", 0.0, 0.25, 0.177], ["Si", 0.25, 0.0, 0.177], ["Si", 0.0, 0.75, 0.177], ["Si", 0.25, 0.5, 0.177], ["Si", 0.5, 0.25, 0.177], ["Si", 0.75, 0.0, 0.177], ["Si", 0.5, 0.75, 0.177], ["Si", 0.75, 0.5, 0.177], ["Si", 0.125, 0.125, 0.1328], ["Si", 0.375, 0.375, 0.1328], ["Si", 0.125, 0.625, 0.1328], ["Si", 0.375, 0.875, 0.1328], ["Si", 0.625, 0.125, 0.1328], ["Si", 0.875, 0.375, 0.1328], ["Si", 0.625, 0.625, 0.1328], ["Si", 0.875, 0.875, 0.1328], ["Si", 0.0027, 0.9986, 0.0878], ["Si", 0.2501, 0.2445, 0.0876], ["Si", 0.9985, 0.5019, 0.0884], ["Si", 0.2436, 0.7536, 0.0885], ["Si", 0.4982, 0.0091, 0.0893], ["Si", 0.7405, 0.2529, 0.0868], ["Si", 0.4988, 0.4997, 0.0865], ["Si", 0.7547, 0.7444, 0.0894], ["Si", 0.1119, 0.3625, 0.0463], ["Si", 0.3821, 0.1319, 0.0398], ["Si", 0.1352, 0.8857, 0.04], ["Si", 0.3538, 0.617, 0.0452], ["Si", 0.629, 0.3868, 0.0381], ["Si", 0.858, 0.1086, 0.0466], ["Si", 0.6238, 0.8756, 0.0512], ["Si", 0.876, 0.6212, 0.0413], ["Si", 0.9614, 0.2488, 0.0063], ["Si", 0.2966, 0.9787, 0.9945], ["Si", 0.9924, 0.7697, 0.0014], ["Si", 0.2472, 0.4666, 0.0005], ["Si", 0.4791, 0.2846, 0.9955], ["Si", 0.7668, 0.9553, 0.001], ["Si", 0.477, 0.7653, 0.0144], ["Si", 0.7882, 0.4783, 0.9886], ["O", 0.243, 0.4761, 0.5264], ["O", 0.6582, 0.2761, 0.8526], ["O", 0.4991, 0.2627, 0.54], ["O", 0.3677, 0.3869, 0.9855], ["Si", 0.3274, 0.8303, 0.8261], ["O", 0.0265, 0.6832, 0.6628], ["O", 0.6798, 0.094, 0.5648], ["O", 0.9736, 0.458, 0.5603], ["O", 0.8898, 0.8854, 0.5566], ["O", 0.123, 0.1093, 0.8882], ["O", 0.89, 0.3006, 0.7078], ["Si", 0.7233, 0.884, 0.6861], ["Si", 0.9336, 0.5557, 0.8417], ["O", 0.283, 0.0286, 0.9432], ["Si", 0.3845, 0.7134, 0.611], ["O", 0.2634, 0.0574, 0.6352], ["Sc", 0.5849, 0.9536, 0.5927], ["Si", 0.1594, 0.6147, 0.6608], ["O", 0.5269, 0.3132, 0.7234], ["Si", 0.2646, 0.0545, 0.8919], ["O", 0.474, 0.6632, 0.6491], ["Si", 0.9356, 0.247, 0.7539], ["O", 0.4069, 0.8577, 0.6008], ["O", 0.8304, 0.2707, 0.7903], ["Si", 0.401, 0.9314, 0.7424], ["O", 0.5254, 0.231, 0.9486], ["O", 0.5968, 0.9918, 0.8813], ["O", 0.2208, 0.614, 0.7071], ["O", 0.5301, 0.4381, 0.5954], ["O", 0.8495, 0.3336, 0.9865], ["O", 0.1524, 0.4763, 0.6407], ["O", 0.4804, 0.6039, 0.9149], ["O", 0.9844, 0.9448, 0.4815], ["O", 0.7748, 0.9507, 0.731], ["O", 0.1044, 0.6628, 0.5547], ["O", 0.6459, 0.9747, 0.6549], ["O", 0.0662, 0.3051, 0.7668], ["Si", 0.1406, 0.4005, 0.7975], ["Si", 0.593, 0.4394, 0.7365], ["O", 0.8251, 0.8997, 0.8787], ["O", 0.0619, 0.7403, 0.9534], ["Si", 0.9148, 0.3654, 0.5939], ["O", 0.2593, 0.4679, 0.7799], ["O", 0.3523, 0.454, 0.8726], ["Sc", 0.608, 0.288, 0.5959], ["O", 0.5762, 0.6942, 0.9845], ["O", 0.8227, 0.4598, 0.8451], ["O", 0.0214, 0.5774, 0.8893], ["O", 0.482, 0.4777, 0.488], ["Si", 0.6949, 0.9053, 0.9057], ["Si", 0.9815, 0.5893, 0.5371], ["O", 0.3611, 0.6406, 0.5651], ["O", 0.9651, 0.0981, 0.7457], ["O", 0.9229, 0.9174, 0.8027], ["O", 0.4156, 0.7844, 0.7232], ["O", 0.0073, 0.3439, 0.9084], ["Si", 0.0253, 0.4751, 0.9333], ["Si", 0.7862, 0.3623, 0.677], ["Sc", 0.562, 0.1669, 0.8911], ["Si", 0.6092, 0.6424, 0.9377], ["Sc", 0.4182, 0.4364, 0.5441], ["Si", 0.9182, 0.8333, 0.8462], ["O", 0.3778, 0.8772, 0.4557], ["O", 0.8782, 0.3782, 0.4583], ["O", 0.6327, 0.6295, 0.4541], ["Sc", 0.3022, 0.6327, 0.7611], ["O", 0.2721, 0.2877, 0.6056], ["O", 0.647, 0.7609, 0.6998], ["O", 0.2414, 0.7141, 0.6304], ["O", 0.9235, 0.1133, 0.5382], ["O", 0.0267, 0.2816, 0.6116], ["Sc", 0.1535, 0.0648, 0.6906], ["O", 0.227, 0.2927, 0.9232], ["O", 0.1833, 0.3175, 0.8392], ["O", 0.3586, 0.0889, 0.5595], ["O", 0.9143, 0.5296, 0.9589], ["O", 0.6944, 0.524, 0.9469], ["Sc", 0.5583, 0.1588, 0.69], ["Si", 0.9843, 0.9773, 0.5327], ["Si", 0.786, 0.1666, 0.5383], ["O", 0.5068, 0.0197, 0.7254], ["O", 0.4787, 0.1662, 0.6287], ["O", 0.2406, 0.6685, 0.8989], ["Si", 0.1525, 0.3255, 0.6368], ["O", 0.2242, 0.7667, 0.7963], ["Si", 0.2884, 0.3187, 0.8761], ["O", 0.7664, 0.8005, 0.4884], ["O", 0.3929, 0.8643, 0.9866], ["O", 0.495, 0.0599, 0.4879], ["O", 0.0048, 0.5683, 0.4857], ["Si", 0.9115, 0.957, 0.7526], ["O", 0.0001, 0.8682, 0.724], ["O", 0.6644, 0.8132, 0.568], ["O", 0.0775, 0.922, 0.6496], ["O", 0.664, 0.7588, 0.9105], ["O", 0.0386, 0.5065, 0.81], ["O", 0.8445, 0.8382, 0.6599], ["O", 0.1606, 0.2443, 0.6803], ["O", 0.8529, 0.6547, 0.5488], ["Si", 0.5158, 0.6941, 0.6989], ["O", 0.3594, 0.1756, 0.8731], ["Si", 0.3686, 0.6041, 0.8818], ["O", 0.8003, 0.2924, 0.5696], ["Si", 0.9869, 0.8234, 0.6729], ["O", 0.4021, 0.7005, 0.842], ["O", 0.4176, 0.9093, 0.7946], ["Si", 0.7357, 0.3575, 0.8194], ["O", 0.2884, 0.9306, 0.864], ["O", 0.8795, 0.8621, 0.9884], ["O", 0.8497, 0.4295, 0.6356], ["O", 0.7404, 0.2055, 0.4903], ["O", 0.2483, 0.7086, 0.4902], ["Sc", 0.209, 0.9073, 0.6018], ["Si", 0.3422, 0.1557, 0.6073], ["O", 0.8824, 0.692, 0.8322], ["Si", 0.2354, 0.6197, 0.5317], ["O", 0.1569, 0.4985, 0.9568], ["Si", 0.0932, 0.2247, 0.9213], ["O", 0.5078, 0.5691, 0.73], ["O", 0.7099, 0.4641, 0.7042], ["O", 0.1274, 0.1206, 0.4551], ["O", 0.2684, 0.9837, 0.7282], ["O", 0.1177, 0.967, 0.554], ["O", 0.0507, 0.8136, 0.8709], ["O", 0.0392, 0.1765, 0.9666], ["Si", 0.4184, 0.1593, 0.5161], ["O", 0.314, 0.2316, 0.4885], ["Si", 0.1001, 0.7116, 0.9047], ["O", 0.7116, 0.9797, 0.9519], ["Si", 0.7878, 0.7871, 0.5404], ["O", 0.6972, 0.2547, 0.6584], ["O", 0.6463, 0.4349, 0.7861]]}, "definitions": "The barrier for holes is the channel's valence edge less the insulator's, and that for electrons is the insulator's conduction edge less the channel's. By our own rule, the glass's valence edge passes over one filled level for every 20 anions, which in oxides usually puts it 0.2 to 0.7 eV under the highest, and with nitrogen can put it further. Its conduction edge passes over up to as many empty levels that are spread over fewer than ten atoms.", "run_times": ["r²SCAN and HSE06 on the channel's crystal in our DFT code (8 atoms): 26 s on 16 vCPUs (Intel Xeon).", "melt, quench and vibrations of the glass with PET-MAD, 6 runs (116 atoms): 1,742 to 3,213 s each on 4 vCPUs (AMD EPYC, Intel Xeon).", "r²SCAN relaxation of the glass in our DFT code, 6 runs (116 atoms): 104 to 599 s each on 16 vCPUs (AMD EPYC, Intel Xeon).", "levels of the glass in our DFT code, once with HSE06 and twice with dielectric-dependent PBE0, 6 runs (116 atoms): 260 to 508 s each on 16 vCPUs (AMD EPYC, Intel Xeon).", "melt and quench of the insulator on the channel with PET-MAD, 10 runs (220 atoms): 577 to 1,751 s each on 16 vCPUs (AMD EPYC, Intel Xeon).", "r²SCAN relaxation of the stack in our DFT code, 10 runs (220 atoms): 93 to 541 s each on 16 vCPUs (AMD EPYC, Intel Xeon)."]}